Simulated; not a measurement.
{"material": "amorphous Co₇₈Zr₁₅B₇", "nominal_atomic_percent": {"B": 7.0, "Co": 78.0, "Zr": 15.0}, "how_its_cells_were_made": "The learned potential PET-OMat-S 1.0 cooled 4 melts of about 100 atoms (starting temperature 3100 to 3600 K) at 86 to 98 K/ps, with its pressure corrected to DFT's, to 45% of their starting temperature, and then to 300 K in a few ps. VASP, in r²SCAN at one k-point, with collinear spin from a ferromagnetic start, then relaxed each glass's atoms and volume at 0 K. So fast a quench leaves more disorder than a real glass has, and the composition may really crystallise or unmix.", "cell": "Number 1 of 4. One cell's values scatter about the glass's.", "atoms_in_the_cell": {"B": 7, "Co": 77, "Zr": 15}, "structure": {"method": "A learned potential's quench, relaxed in r²SCAN by VASP.", "cubic_cell_side_angstrom": 10.637, "positions_angstrom": {"B": [[7.47, 0.15, 1.38], [3.83, 0.57, 3.65], [8.3, 3.46, 1.51], [8.34, 8.24, 7.17], [10.31, 6.0, 6.53], [7.38, 6.76, 6.88], [2.31, 10.24, 2.82]], "Co": [[2.67, 9.84, 4.94], [7.94, 6.62, 10.24], [10.36, 1.83, 3.28], [6.76, 5.46, 8.4], [8.86, 5.52, 1.68], [0.76, 0.39, 1.52], [4.16, 9.39, 2.86], [6.74, 6.52, 1.77], [10.4, 3.78, 1.62], [9.23, 2.07, 7.63], [9.51, 10.08, 0.34], [6.75, 4.17, 2.62], [5.74, 0.63, 2.97], [9.89, 7.47, 0.34], [6.72, 8.61, 5.99], [1.99, 1.39, 3.8], [5.31, 5.68, 3.78], [1.37, 5.11, 5.89], [6.65, 2.87, 4.6], [2.61, 9.41, 0.87], [7.74, 8.69, 0.8], [4.04, 7.64, 4.57], [6.88, 3.03, 8.69], [0.44, 10.03, 3.77], [2.12, 8.14, 3.04], [0.01, 3.14, 5.65], [4.8, 4.68, 1.28], [8.94, 3.73, 3.64], [0.81, 9.08, 9.8], [2.01, 9.25, 7.57], [8.94, 8.67, 9.18], [3.15, 5.56, 10.25], [9.07, 6.47, 8.11], [4.18, 8.76, 6.86], [0.05, 4.44, 7.78], [4.69, 1.56, 5.27], [3.49, 0.94, 1.65], [2.15, 4.76, 1.54], [8.96, 10.29, 2.79], [1.26, 3.51, 10.09], [2.47, 2.79, 5.72], [3.65, 4.95, 5.4], [1.16, 3.81, 3.65], [0.32, 5.49, 10.6], [5.51, 6.45, 10.32], [0.31, 8.79, 1.8], [10.52, 1.72, 10.11], [2.41, 5.9, 3.74], [0.51, 6.29, 2.34], [9.07, 1.62, 1.15], [4.97, 9.92, 5.03], [10.29, 8.66, 7.29], [3.46, 8.05, 9.59], [5.79, 0.05, 7.12], [4.81, 1.76, 9.04], [7.09, 0.22, 4.93], [5.03, 4.15, 9.55], [9.23, 7.61, 3.0], [10.25, 0.05, 8.6], [3.01, 6.83, 6.54], [10.19, 5.54, 4.33], [5.57, 6.42, 6.09], [8.35, 10.3, 7.05], [8.9, 7.12, 5.58], [3.47, 2.98, 0.21], [3.29, 0.95, 7.05], [8.94, 1.59, 5.15], [7.67, 5.9, 4.02], [4.34, 10.09, 8.81], [1.74, 7.26, 0.56], [9.06, 9.39, 4.99], [6.94, 4.6, 0.24], [1.64, 2.46, 1.59], [7.11, 1.83, 6.71], [0.88, 2.26, 7.94], [7.79, 1.75, 2.98], [4.36, 6.19, 8.24]], "Zr": [[0.9, 7.84, 5.26], [5.33, 3.72, 6.75], [4.0, 3.22, 3.26], [4.06, 7.05, 1.77], [8.35, 4.4, 6.36], [6.32, 8.21, 8.59], [6.07, 2.22, 0.86], [6.73, 8.6, 3.36], [0.59, 0.45, 6.14], [7.61, 0.57, 9.4], [2.27, 0.76, 9.66], [9.05, 3.9, 9.7], [2.74, 3.94, 8.09], [5.33, 9.73, 0.6], [1.2, 6.8, 8.47]]}}, "density": {"method": "The volume that VASP's r²SCAN gave after the learned potential's quench.", "known_error": "Against 31 measured amorphous metals it was 3% high on average, and its root-mean-square error in a change was 9%.", "g_per_cm3": 8.25}}